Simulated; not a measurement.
{"fragment": "CH3OH", "formula": "CH4O", "covered_by": "C2H5*, 6 in the cell, or 5.9 a nm²", "face": "Ru(0001)", "about": "Part of a network of reactions for the thermal atomic layer deposition of Ru on itself. The slab was cut from the crystal at rev-vdW-DF2's lattice (a = 2.711, c = 4.276 Å), and is 6.4 Å thick, with its lowest 50% of atoms held. In rev-vdW-DF2's tests of this slab with Cl, CO and an adatom, a finer k-mesh than the energies' moved an energy of adsorption by up to 0.01 eV (0.5%), a wider cell (where the site was the same) by 0.01 eV (0.6%), and more held layers by 0.07 eV (3.3%), where the percentages are of those energies' mean size.", "method": "Plane-wave PAW DFT in our DFT code. rev-vdW-DF2 made the structures and vibrations, from starts that learned potentials proposed, and r²SCAN+rVV10, optB88-vdW and RPBE are single points on those structures. optB88-vdW is close kin to rev-vdW-DF2, so their agreement shows little. RPBE has no dispersion, so it binds large fragments too weakly, to the slab and to each other. A star marks what is adsorbed. Energies are electronic, with no zero-point energy unless they say so. PET-MAD ran with D3 dispersion. The slab is Ru64, with its lowest 32 atoms held, in a cell of 1.02 nm² by 25 Å, with a dipole correction. Its k-mesh is 2×2 shifted for structures and 3×3 shifted for energies, which are extrapolated from a Gaussian smearing of 0.2 eV. Each energy had a search for lower electronic states. rev-vdW-DF2's also tested for a magnet, and the other methods have spin only where it found one. In a bond or a structure the slab's atoms are marked (s) and the layer's (l), and z is from the slab's highest atom under the layer alone. Atoms count as bonded within 1.22 times the sum of their covalent radii plus 0.1 Å, and hollows of different stacking aren't told apart. Wavenumbers are with the slab held still, so by the reduced mass the stretch of a bond to one of its atoms is too low, by up to about half where that atom is much the lighter. The layer is held still too, so the stretch of a heavy atom's bond to one of its light atoms can be several times too low. The layer's copies are spectators, and whatever the equation names is added to them. Every structure has that same count, which stay whole on the slab but are arranged anew, and its energy is taken against the layer alone, as its own search arranged it, which needn't be the lowest way. What is added can squeeze the spectators into the rest of a small cell, which can cost more than on a wide face at this coverage. Only a metal atom that is added, bare or in a complex, may bond to spectators, and not if one of its ligands is their like. Any other bond to one counts as another species, and so as another step. Whether such a layer would form, or last at a process's temperature, isn't tested here.", "the_layer_alone_in_rev-vdW-DF2": {"copies_by_their_bonds": {"C to 3 Ru; H to 1 Ru": 2, "C to 1 Ru": 2, "C to 3 Ru; H to 1 Ru (×2)": 1, "C to 2 Ru; H to 1 Ru": 1}}, "known_errors": ["Against 9 binding energies of H, O and small molecules on Ru, Rh and Ir, derived from measurements, the mean absolute error was 0.33 eV (29% of the mean size) in rev-vdW-DF2, 0.49 (43%) in r²SCAN+rVV10, 0.33 (29%) in optB88-vdW and 0.29 (25%) in RPBE. In rev-vdW-DF2, all of them were too strong. RPBE's error is mostly that of NH₃ and two alkanes, which it binds too weakly or not at all. In rev-vdW-DF2, 7 differences between them of over 0.2 eV (0.61 on average) were 25% off, and 100% had the right sign. So rev-vdW-DF2 missed our pass mark (0.2 eV and 25%, with differences under 50% off and 85% right in sign). Trends between faces are barely tested. No measured case had a halogen, a precursor or a large ligand, or was on Mo or a compound.", "That check is of clean faces. Among spectators only two values were checked, water's binding among O on Ru and CO's barrier to burning among O on Rh (with 0.44 of a layer, against the measured 0.5), and the mean absolute error was 0.18 eV (20% of the mean size) in rev-vdW-DF2, 0.33 (37%) in r²SCAN+rVV10, 0.18 (21%) in optB88-vdW and 0.27 (30%) in RPBE. These are too few for a pass.", "A lower arrangement may exist. A fragment that is no step's reactant has seldom had such a start.", "Of 161 random states and tops on covered faces, a search twice as long from another seed found one lower by over 0.1 eV for 29 (18%), by 1.12 eV at most, and only a higher one for 25. It found one for 1 of the 2 that had none.", "In 14 random cases with no spin in the narrower cells, VASP's r²SCAN+rVV10 gave the saddles' heights over their two ends within 0.008 eV of this program's on average (1.0% of their mean size), and 0.04 eV at worst."], "search": "The learned potential PET-MAD relaxed 72 starts, and then 32 changes to the lowest. Another learned potential relaxed the lowest again. DFT relaxed 5 of the proposed structures.", "reaction": "CH3OH(g) → CH3OH*", "its_energy_eV": {"covered": {"rev-vdW-DF2": -0.32, "r²SCAN+rVV10": -0.39, "optB88-vdW": -0.39, "RPBE": 0.19, "range": "0.58 eV, 180% of their mean size (0.07 eV without RPBE)", "signs": "differ, but only by RPBE's"}, "clean": {"rev-vdW-DF2": -0.76, "r²SCAN+rVV10": -0.92, "optB88-vdW": -0.78, "RPBE": -0.12}}, "rise_from_the_clean_face_eV": {"rev-vdW-DF2": 0.44, "r²SCAN+rVV10": 0.52, "optB88-vdW": 0.39, "RPBE": 0.32, "range": "0.20 eV, 48% of their mean size (0.13 eV without RPBE)", "signs": "agree"}, "in_rev-vdW-DF2": {"bonded": "it lies clear of the slab", "bonded_on_the_clean_face": "O to 1 Ru", "bonds_to_the_slab_Å": "none, and the nearest contact is 3.55 Å", "own_bonds_Å": {"C1–H2": 1.1, "C1–H3": 1.1, "C1–H4": 1.1, "C1–O5": 1.43, "O5–H6": 0.97}, "bader_charge_e": -0.02, "bader_charges_e": {"C1": 0.5, "H2": -0.0, "H3": 0.02, "H4": -0.01, "O5": -1.07, "H6": 0.54}, "work_function_eV": {"the_layer_alone": 3.65, "with_it": 3.65}, "wavenumbers_cm-1": "56 67 86 101 114 119 394 1008 1055 1135 1337 1426 1441 1456 2899 2945 3020 3598", "to_the_nearest_spectators_Å": ["H6–H(l) 1.97", "O5–H(l) 2.57", "H2–H(l) 2.62"], "structure_Å": "C1 0.00 0.00 5.03; H2 1.00 -0.02 4.56; H3 -0.02 -0.74 5.83; H4 -0.18 1.00 5.46; O5 -1.02 -0.37 4.10; H6 -1.00 0.26 3.36; H(l) -1.72 1.38 1.91; H(l) 0.70 -1.74 2.78; H(l) 1.95 2.22 3.58"}, "notes": ["CH3OH* is bound differently on the clean face (O to 1 Ru), so the two faces' values are of unlike states."], "run_times": ["a search for a fragment's layers with the learned potential PET-MAD (141 atoms): 2,943 s on 16 vCPUs (AMD EPYC).", "anneals by molecular dynamics, and relaxations with a learned potential, and not DFT (106 atoms): 96 s on one shared H100.", "relaxations with a learned potential, and not DFT, 2 runs (106 to 112 atoms): 1 to 2 s each on one shared H100.", "rev-vdW-DF2 relaxation of a slab in our DFT code, 9 runs (106 to 112 atoms): 75 to 471 s each on 16 vCPUs (AMD EPYC, Intel Xeon).", "rev-vdW-DF2 single point on a slab in our DFT code, with a search for lower electronic states, 3 runs (106 to 112 atoms): 28 to 393 s each on 16 vCPUs (AMD EPYC).", "a search for a fragment's poses with the learned potential PET-MAD (70 atoms): 134 s on 16 vCPUs (AMD EPYC).", "a search for a fragment's poses among spectators with the learned potential PET-MAD (112 atoms): 671 s on 16 vCPUs (Intel Xeon).", "r²SCAN+rVV10 single point on a slab in our DFT code, with a search for lower electronic states, 2 runs (106 to 112 atoms): 144 to 183 s each on 16 vCPUs (AMD EPYC).", "optB88-vdW single point on a slab in our DFT code, with a search for lower electronic states, 2 runs (106 to 112 atoms): 52 to 192 s each on 16 vCPUs (AMD EPYC, Intel Xeon).", "RPBE single point on a slab in our DFT code, with a search for lower electronic states, 2 runs (106 to 112 atoms): 40 to 104 s each on 16 vCPUs (AMD EPYC, Intel Xeon).", "rev-vdW-DF2 force constants of an adsorbate by finite differences in our DFT code (112 atoms): 526 s on 16 vCPUs (AMD EPYC)."]}